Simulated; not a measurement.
{"formula": "ScCuAu", "space_group": "I4mm", "property": "optical response and colour of a metal", "method": {"name": "r²SCAN", "program": "dft", "known_error": "In our tests on 21 metals, its reflectance near 633 nm missed the measured one by 4 percentage points in the median, but by 19 to 28 in copper, TiN and AuAl₂, and in an earlier test by 38 in VN."}, "notes": ["The spectrum is that of independent particles, without local fields or spin–orbit coupling. The free electrons' damping isn't calculated, but taken as 0.1 eV. The transitions between bands are smeared by 0.1 eV, and their lifetimes, which would smooth peaks and dips, are left out.", "A reflectance is a flat surface's at normal incidence, and the colour is that of its mirror reflection in daylight. They and ε are means over polarisations. The film is free-standing and has that mean ε, and the sunlight is AM1.5G. The sphere is far smaller than the wavelength, and a value for a range is a mean over photon energy. The dip is the lowest clear local minimum from 390 to 750 nm, and its place is only rough.", "r²SCAN puts the filled d bands of Cu and Au too high, so any transitions from them begin too low, in a true metal by some tenths of an eV.", "The lowest plasmon is taken as the first energy at which ε₁ rises through zero with an ε₂ under 2, or under 5 if that zero is sharp. The strongest peak of energy loss can lie far higher. Over 8 eV ε₁ often grazes zero, so the plasmon can be many eV wide, and another zero could have counted. Its energy hasn't been tested against measurement."], "structure": {"cell": {"a": 3.431, "c": 8.479}, "sites": [["Sc", "2a", 0, 0, 0], ["Cu", "2a", 0, 0, 0.3335], ["Au", "2a", 0, 0, 0.6683]], "relaxed_in": "r²SCAN", "starting_structure": "a calculated one from the Open Quantum Materials Database"}, "values": {"unscreened_plasma_energy_of_free_electrons_eV": 4.59, "least_unscreened_plasma_energy_over_polarisations_eV": 4.13, "polarisation_of_plasmon_and_onset": "across c", "lowest_plasmon_eV": 11.85, "interband_onset_eV": null, "reflectance_percent": {"450 nm": 43, "550 nm": 53, "633 nm": 43, "650 nm": 42}, "permittivity_at_633_nm": {"ε1": 8.6, "ε2": 14}, "dip_in_reflectance": {"wavelength_nm": 660, "reflectance_percent": 42}, "interband_ε2": {"0.5 eV": 9.3, "0.75 eV": 7.9, "1 eV": 8.2, "1.25 eV": 14, "1.5 eV": 20, "2 eV": 15, "3 eV": 11, "5 eV": 9.3}, "colour_CIELAB": {"L*": 76, "a*": -11, "b*": 7, "C*": 13}, "sunlight_absorbed_by_an_opaque_piece_percent": 51, "daylight_through_a_10_nm_film_percent": 23, "width_of_hyperbolic_range_eV": 0.0, "absorption_of_a_small_sphere_in_water_um2_per_um3": {"400 to 700 nm": 15, "700 to 1350 nm": 6.7}, "mean_interband_ε2_from_800_to_2500_nm": 12}, "ground_state": {"method": "r²SCAN", "program": "dft", "energy_above_hull_meV_per_atom": 9, "magnetic_order": "none"}, "notes_on_the_results": {"notes": ["The free electrons' plasma energy is 4.59 eV (4.8 across c and 4.1 along c). The plasmon is given for light polarised across c, where the crystal conducts best. That polarisation's ε₁ first rises through zero at 1.00 eV, but with an ε₂ of 11 that is too damped to count as a plasmon. The lowest zero that is sharp, or has little loss, is the plasmon at 11.85 eV.", "Up to 8 eV, the mean ε₂ of the transitions between bands has local peaks of 21 at 1.5 eV, 24 at 2.3 eV and 15 at 4.4 eV. For light polarised across c, the ε₂ of the transitions between bands is already over 1 at 0.3 eV, the lowest energy that is looked at, so no onset is given. A clear window, in which it stays under 1 just above the plasmon, is looked for only where the plasmon lies under 5 eV.", "At 633 nm, depending on the polarisation, it reflects 41% across c and 46% along c, a contrast of 5 points.", "Between 0.5 and 5 eV, a small sphere of it in water absorbs with its most prominent peak at 3.12 eV, where its cross-section for each volume is 25 μm² per μm³ and ε is 0.04 + 9.0i for the polarisation that absorbs most. By 5 eV that cross-section has risen further, to 58. The sphere's plasmon needs ε₁ near −3.5 and a small ε₂.", "From 6.26 eV to 6.83 eV, ε₁ is negative for one polarisation and positive for another, and that is the widest of several such stretches. But to count as hyperbolic it has to be larger in size than ε₂ in both, and no such range is 0.05 eV wide. Within that stretch it comes nearest at 6.56 eV, where ε is −2.4 + 5.5i across c and 1.5 + 6.6i along c."]}, "run_times": {"this_property": ["r²SCAN single point with independent-particle optics (3 atoms, 1,125 k-points, 21 empty bands): 2.6 min on 4 vCPUs (AMD EPYC)."]}}